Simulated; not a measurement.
{"material": "AlN with Mg on 8.33% of the cation sites and Ti on 8.33% of the cation sites, as a (0001) film at +1% biaxial strain", "series": ["AlN with 4 Mg on cation sites and 4 Ti on cation sites, in a cell of 48 formula units, as a film: the strain changes", "AlN with 4 X on cation sites and 4 Ti on cation sites, in a cell of 48 formula units, as a film at +1% strain: the element X changes", "AlN with 4 Mg on cation sites and 4 X on cation sites, in a cell of 48 formula units, as a film at +1% strain: the element X changes", "AlN with n Mg on cation sites and n Ti on cation sites, in a cell of 48 formula units, as a film at +1% strain: the number n changes"], "method": "Plane-wave PAW DFT in our DFT code, with static nuclei, in a neutral periodic cell of 48 formula units, Al40Mg4Ti4N48. Structures were searched with the learned potential PET-MAD, which also proposed the steps, and relaxed on r²SCAN+rVV10's forces at the k-point (¼, ¼, ¼). Values in r²SCAN, PBEsol and LDA are each relaxed again in that functional, on its own lattice, and HSE06's are single points on the r²SCAN+rVV10 structures. Energies, gaps and charges are taken on four k-points that include Γ, after a search for lower electronic states, which also tries spin in the main method, and in the others if the gap is narrow. A gap is between the last filled and the first empty level there, a defect's included. The smooth cutoff is centred at 570 eV, or 510 eV in HSE06. The film is a bulk cell with no surfaces, whose plane is held at this strain from the same composition's stress-free wurtzite phase (positive is tensile). Its height is free. The cations are in one fixed quasi-random arrangement. Coordinations are Hoppe's effective ones, with their weighted bond lengths. The dopants' and vacancies' sites aren't searched again in the reversed state, so it can differ in energy. Uniform reversal is a climbing elastic band on which the columns of atoms along c are held in step. The atoms are otherwise free. A barrier is its top over the starting state. That top wasn't tested for a second unstable direction, so a lower way may lie beside it. The polarisation is half the charge that a reversal moves along c, by Berry phases. Those phases, and the images' and the reversed state's energies, are at (¼, ¼, ¼). The steepest slope is the field along c at which the band's own path would run downhill throughout. Nothing is relaxed in a field, so it only estimates the intrinsic coercive field. Real films switch by nuclei and moving walls, at lower fields. The free path holds no atoms, and its barrier depends on the cell's size. It was searched with PET-MAD, on which its way between the saddles rests. The other methods have only the saddle that is highest in the main one.", "known_errors": ["The checks against measurements give mean differences, for r²SCAN+rVV10 unless another method is named. Our marks were set beforehand. A value's is in brackets, and changes between compositions or stresses have to be within 50% of their size, with 80% going the right way.", "The polarisation, against the remanent one of AlScN, AlBN, AlYN, AlGdN, GaScN and ZnMgO films: 7% off on 15 values (mark 10%); the changes are 37% off; 6 of 6 go the right way. This met our marks.", "The steepest slope of a uniform reversal's energy against its polarisation, in stress-free cells, against alloy films' coercive fields: 4.0 times as large on 9 values (mark 50%). This missed our marks. In clamped AlScN it's 6 times. Films switch by nuclei and moving walls.", "That slope's relative changes, against those of coercive fields: the changes are 39% off; 12 of 14 go the right way. This met our marks.", "Barriers have no measured values. Other dopants weren't checked, nor the effects of vacancies.", "VASP's r²SCAN+rVV10 differs by 1% on 6 barriers (of 228 meV per formula unit on average).", "In undoped crystals, on 24 barriers (of 409 meV per formula unit on average), the differences from the RPA are 3% for r²SCAN+rVV10, 4% for r²SCAN, 8% for PBEsol, 4% for LDA and 2% for HSE06.", "The free path is searched twice, the second time harder, and the lower sound one is kept. ", "Our DFT code warns that the Berry phases' mesh is coarse, but 2×2×4 k-points changed 7 polarisations by 0.2% at most.", "Another quasi-random arrangement of the dopants changed 12 uniform barriers by 4% on average, and 19 meV per formula unit at most."], "starting_state": {"r²SCAN+rVV10": {"a_A": 3.178, "c_A": 4.941, "c_over_a": 1.554, "mean_u": 0.3884, "least_and_most_buckling_of_a_column_A": [0.41, 0.61], "volume_per_cation_site_A3": 21.61, "by_element": {"Al": {"coordination": 4.0, "bond_A": 1.899, "bader_charge_e": 2.5}, "Mg": {"coordination": 4.0, "bond_A": 2.055, "bader_charge_e": 1.7}, "Ti": {"coordination": 3.9, "bond_A": 1.931, "bader_charge_e": 2.05}, "N": {"coordination": 3.9, "bond_A": 1.91, "bader_charge_e": -2.39}}, "mean_stress_in_the_plane_GPa": 4.1}, "gap_eV": {"r²SCAN+rVV10": 2.22, "HSE06": 3.15}}, "uniform_reversal": {"by the layered hexagonal structure": {"motion": "Each buckled layer flattens, and buckles the other way.", "barrier_meV_per_formula_unit": {"r²SCAN+rVV10": 248.3, "r²SCAN": 256.2, "PBEsol": 215.1, "LDA": 213.2, "HSE06": 246.8}, "polarisation_uC_per_cm2": {"r²SCAN+rVV10": 123.8, "r²SCAN": 123.8, "PBEsol": 122.3, "LDA": 123.9}, "steepest_slope_as_a_field_there_and_back_MV_per_cm": {"r²SCAN+rVV10": [25.6, 24.4], "r²SCAN": [26.2, 25.0], "PBEsol": [22.4, 21.4], "LDA": [22.8, 21.6]}, "reversed_state's_energy_meV_per_formula_unit": {"r²SCAN+rVV10": 5.6, "r²SCAN": 5.6, "PBEsol": 5.3, "LDA": 5.3}, "r²SCAN+rVV10": {"anions'_mean_travel_against_the_cations_A": 1.102, "effective_charge_of_an_anion_over_that_travel_e": -3.03, "images": {"charge_switched_uC_per_cm2": [0.0, 8.5, 20.4, 36.9, 58.1, 86.2, 123.1, 159.6, 188.8, 210.2, 227.0, 239.0, 247.6], "energy_meV_per_formula_unit": [0.0, 14.5, 53.0, 108.6, 168.8, 222.9, 248.2, 223.8, 169.2, 110.3, 56.0, 19.1, 5.6], "largest_force_left_eV_per_A": 0.05}}, "top": {"r²SCAN+rVV10": {"a_A": 3.178, "c_A": 4.354, "c_over_a": 1.37, "mean_u": 0.4995, "least_and_most_buckling_of_a_column_A": [0.0, 0.02], "volume_per_cation_site_A3": 19.05, "by_element": {"Al": {"coordination": 3.8, "bond_A": 1.861, "bader_charge_e": 2.53}, "Mg": {"coordination": 4.2, "bond_A": 1.99, "bader_charge_e": 1.7}, "Ti": {"coordination": 4.2, "bond_A": 1.916, "bader_charge_e": 2.05}, "N": {"coordination": 3.9, "bond_A": 1.873, "bader_charge_e": -2.42}}, "mean_stress_in_the_plane_GPa": -24.3}, "gap_eV": {"r²SCAN+rVV10": 1.33, "HSE06": 2.22}}}}, "lowest_free_path_found": {"search": "PET-MAD relaxed 10 paths, towards 1 reversed state. The one that was kept, by its r²SCAN+rVV10 top, began as the route by the layered hexagonal structure, taken by single columns. It has 20 high summits in PET-MAD, of which r²SCAN+rVV10 refined 1.", "barrier_meV_per_formula_unit": {"r²SCAN+rVV10": 76.5, "r²SCAN": 73.5, "PBEsol": 73.6, "LDA": 76.3, "HSE06": 73.5}, "r²SCAN+rVV10": {"barrier_eV_per_cell": 3.67, "barrier_over_the_lowest_uniform_one": 0.31, "columns_at_the_top": {"under a fifth of the way": 7, "on their way": 1, "over four fifths of the way": 16}}, "top": {"r²SCAN+rVV10": {"a_A": 3.178, "c_A": 4.994, "c_over_a": 1.571, "mean_u": 0.5422, "least_and_most_buckling_of_a_column_A": [-0.63, 0.6], "volume_per_cation_site_A3": 21.85, "by_element": {"Al": {"coordination": 3.9, "bond_A": 1.892, "bader_charge_e": 2.5}, "Mg": {"coordination": 3.9, "bond_A": 2.045, "bader_charge_e": 1.7}, "Ti": {"coordination": 4.0, "bond_A": 1.927, "bader_charge_e": 2.05}, "N": {"coordination": 3.9, "bond_A": 1.903, "bader_charge_e": -2.4}}, "mean_stress_in_the_plane_GPa": 2.4}, "gap_eV": {"r²SCAN+rVV10": 1.98, "HSE06": 2.92}}}, "changes": {"from": "AlN with Mg on 8.33% of the cation sites and Ti on 8.33% of the cation sites, as a (0001) film at 0% biaxial strain", "the barrier to uniform reversal by the layered hexagonal structure, in meV per formula unit": {"r²SCAN+rVV10": -70.6, "r²SCAN": -69.5, "PBEsol": -68.0, "LDA": -70.9, "HSE06": -69.5, "methods_agree_on_the_sign": "yes"}, "the barrier on the lowest free path found, in meV per formula unit": {"r²SCAN+rVV10": -3.4, "r²SCAN": -2.9, "PBEsol": -3.6, "LDA": -4.1, "HSE06": -2.7, "methods_agree_on_the_sign": "yes"}, "the polarisation that reverses by the layered hexagonal structure, in μC/cm²": {"r²SCAN+rVV10": -5.2, "r²SCAN": -5.1, "PBEsol": -5.4, "LDA": -5.7, "methods_agree_on_the_sign": "yes"}}, "r²SCAN+rVV10_structure_at_the_top_by_the_layered_hexagonal_structure": {"cell_A": [[9.535, 0.0, 0.0], [0.0, 11.011, 0.0], [0.0, 0.0, 8.709]], "fractional_positions": {"Al": "0.0026 0.9996 0.9739; 0.1674 0.2468 0.9733; 0.0009 0.1649 0.2217; 0.1664 0.4132 0.2166; 0.9966 0.9995 0.4705; 0.1637 0.2480 0.4710; 0.9996 0.1655 0.7228; 0.1622 0.4113 0.7273; 0.0016 0.5006 0.9675; 0.1660 0.7538 0.9573; 0.0020 0.6680 0.2220; 0.1669 0.9199 0.2295; 0.9980 0.5008 0.4771; 0.1634 0.7517 0.4867; 0.9992 0.6662 0.7228; 0.1649 0.9212 0.7149; 0.3315 0.0002 0.9731; 0.4975 0.2492 0.9646; 0.3337 0.1669 0.2299; 0.4969 0.4118 0.2172; 0.5028 0.2475 0.4796; 0.3320 0.1644 0.7146; 0.3323 0.4991 0.9581; 0.4996 0.7515 0.9539; 0.4997 0.9225 0.2221; 0.5039 0.7528 0.4907; 0.5016 0.9221 0.7225; 0.8342 0.2503 0.9643; 0.6640 0.1655 0.2141; 0.6696 0.9999 0.4712; 0.8318 0.2477 0.4802; 0.6672 0.1637 0.7303; 0.8359 0.4159 0.7229; 0.6654 0.4995 0.9566; 0.8366 0.7495 0.9661; 0.8338 0.9197 0.2142; 0.6682 0.5001 0.4885; 0.8353 0.7529 0.4787; 0.6717 0.6692 0.7227; 0.8345 0.9184 0.7303", "Mg": "0.3344 0.0000 0.4714; 0.5022 0.4124 0.7273; 0.3326 0.6700 0.7245; 0.6662 0.9996 0.9731", "Ti": "0.3308 0.6675 0.2188; 0.3323 0.4972 0.4869; 0.8337 0.4143 0.2219; 0.6672 0.6685 0.2222", "N": "0.9999 0.0012 0.2216; 0.1648 0.2494 0.2215; 0.9975 0.1666 0.4707; 0.1592 0.4146 0.4690; 0.9987 0.0023 0.7224; 0.1638 0.2481 0.7224; 0.9989 0.1673 0.9732; 0.1660 0.4155 0.9737; 0.0035 0.5013 0.2219; 0.1644 0.7523 0.2220; 0.9991 0.6649 0.4694; 0.1565 0.9131 0.4697; 0.0000 0.4995 0.7224; 0.1564 0.7556 0.7220; 0.0020 0.6650 0.9747; 0.1657 0.9168 0.9745; 0.3319 0.0020 0.2170; 0.4997 0.2488 0.2228; 0.3320 0.1776 0.4718; 0.5051 0.4166 0.4650; 0.3317 0.9993 0.7277; 0.5007 0.2392 0.7212; 0.3322 0.1677 0.9724; 0.4986 0.4186 0.9784; 0.3309 0.4965 0.2252; 0.5005 0.7537 0.2226; 0.3344 0.6698 0.4670; 0.5096 0.9126 0.4693; 0.3231 0.4948 0.7161; 0.5111 0.7541 0.7220; 0.3327 0.6654 0.9769; 0.4911 0.9116 0.9747; 0.6685 0.0008 0.2268; 0.8341 0.2478 0.2219; 0.6690 0.1672 0.4698; 0.8332 0.4160 0.4705; 0.6704 0.0001 0.7165; 0.8342 0.2514 0.7224; 0.6678 0.1772 0.9736; 0.8344 0.4184 0.9742; 0.6625 0.4977 0.2224; 0.8369 0.7512 0.2224; 0.6692 0.6654 0.4697; 0.8345 0.9154 0.4705; 0.6771 0.5049 0.7228; 0.8357 0.7503 0.7222; 0.6676 0.6661 0.9750; 0.8434 0.9111 0.9733"}}, "run_times": ["one route's r²SCAN+rVV10 relaxations and elastic bands in our DFT code, with starts and steps from PET-MAD (96 atoms): 554 s on 8 vCPUs (AMD EPYC 9755).", "a search for paths with PET-MAD, and its r²SCAN+rVV10 saddles in our DFT code, 2 runs (96 atoms): 2,859 to 6,783 s each on 16 vCPUs (AMD EPYC 9755).", "r²SCAN+rVV10 single points in our DFT code, with a search for lower electronic states and Bader charges (96 atoms): 370 s on 8 vCPUs (AMD EPYC 9755).", "the phases, bands and saddle relaxed again in r²SCAN, in our DFT code, with steps from PET-MAD (96 atoms): 355 s on 8 vCPUs (AMD EPYC 9755).", "r²SCAN single points in our DFT code, with a search for lower electronic states (96 atoms): 260 s on 8 vCPUs (AMD EPYC 9755).", "the phases, bands and saddle relaxed again in PBEsol, in our DFT code, with steps from PET-MAD (96 atoms): 258 s on 8 vCPUs (AMD EPYC 9755).", "PBEsol single points in our DFT code, with a search for lower electronic states (96 atoms): 42 s on 8 vCPUs (AMD EPYC 9755).", "the phases, bands and saddle relaxed again in LDA, in our DFT code, with steps from PET-MAD (96 atoms): 225 s on 8 vCPUs (AMD EPYC 9755).", "LDA single points in our DFT code, with a search for lower electronic states (96 atoms): 40 s on 8 vCPUs (AMD EPYC 9755).", "HSE06 single points in our DFT code, with a search for lower electronic states (96 atoms): 28 s on one H100.", "r²SCAN+rVV10 single points in our DFT code, with a search for lower electronic states and Berry phases (96 atoms): 408 s on 8 vCPUs (AMD EPYC 9755).", "r²SCAN single points in our DFT code, with a search for lower electronic states and Berry phases (96 atoms): 375 s on 8 vCPUs (AMD EPYC 9755).", "PBEsol single points in our DFT code, with a search for lower electronic states and Berry phases (96 atoms): 120 s on 8 vCPUs (AMD EPYC 9755).", "LDA single points in our DFT code, with a search for lower electronic states and Berry phases (96 atoms): 81 s on 8 vCPUs (AMD EPYC 9755)."]}